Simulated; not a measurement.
{"formula": "Ca2Ni3Ga4", "space_group": "Fmmm", "property": "optical response and colour of a metal", "method": {"name": "r²SCAN", "program": "dft", "known_error": "In our tests on 21 metals, its reflectance near 633 nm missed the measured one by 4 percentage points in the median, but by 19 to 28 in copper, TiN and AuAl₂, and in an earlier test by 38 in VN."}, "notes": ["The spectrum is that of independent particles, without local fields or spin–orbit coupling. The free electrons' damping isn't calculated, but taken as 0.1 eV. The transitions between bands are smeared by 0.1 eV, and their lifetimes, which would smooth peaks and dips, are left out.", "A reflectance is a flat surface's at normal incidence, and the colour is that of its mirror reflection in daylight. They and ε are means over polarisations. The film is free-standing and has that mean ε, and the sunlight is AM1.5G. The sphere is far smaller than the wavelength, and a value for a range is a mean over photon energy.", "The lowest plasmon is taken as the first energy at which ε₁ rises through zero with an ε₂ under 2, or under 5 if that zero is sharp. The strongest peak of energy loss can lie far higher. Over 8 eV ε₁ often grazes zero, so the plasmon can be many eV wide, and another zero could have counted. Its energy hasn't been tested against measurement."], "structure": {"cell": {"a": 5.29, "b": 9.098, "c": 12.609}, "sites": [["Ca", "8i", 0, 0, 0.3712], ["Ni", "4a", 0, 0, 0], ["Ni", "8e", 0.25, 0.25, 0], ["Ga", "16m", 0, 0.1732, 0.1513]], "relaxed_in": "r²SCAN", "starting_structure": "a calculated one from the Alexandria database"}, "values": {"unscreened_plasma_energy_of_free_electrons_eV": 3.62, "least_unscreened_plasma_energy_over_polarisations_eV": 3.05, "polarisation_of_plasmon_and_onset": "along c", "lowest_plasmon_eV": 13.03, "interband_onset_eV": null, "reflectance_percent": {"450 nm": 53, "550 nm": 63, "633 nm": 66, "650 nm": 66}, "permittivity_at_633_nm": {"ε1": -11, "ε2": 19}, "interband_ε2": {"0.5 eV": 107, "0.75 eV": 58, "1 eV": 46, "1.25 eV": 36, "1.5 eV": 30, "2 eV": 18, "3 eV": 11, "5 eV": 5.1}, "plasmonic_quality_−ε1/ε2_at_633_nm": 0.57, "colour_CIELAB": {"L*": 83, "a*": 0, "b*": 8, "C*": 8}, "sunlight_absorbed_by_an_opaque_piece_percent": 35, "daylight_through_a_10_nm_film_percent": 28, "width_of_hyperbolic_range_eV": 0.0, "absorption_of_a_small_sphere_in_water_um2_per_um3": {"400 to 700 nm": 19, "700 to 1350 nm": 4.0}, "mean_interband_ε2_from_800_to_2500_nm": 50}, "ground_state": {"method": "r²SCAN", "program": "dft", "energy_above_hull_meV_per_atom": 125, "magnetic_order": "none"}, "notes_on_the_results": {"notes": ["The free electrons' plasma energy is 3.62 eV (3.1 along a, 3.0 along b and 4.5 along c). The plasmon is given for light polarised along c, where the crystal conducts best. With the transitions between bands, the lowest plasmon lies at 13.03 eV, where that polarisation's ε₁ rises through zero and ε₂, with the free electrons' part, is 0.60.", "For light polarised along c, the ε₂ of the transitions between bands is already over 1 at 0.3 eV, the lowest energy that is looked at, so no onset is given. A clear window, in which it stays under 1 just above the plasmon, is looked for only where the plasmon lies under 5 eV.", "At 633 nm, depending on the polarisation, it reflects 62% along a, 63% along b and 72% along c, a contrast of 9 points by the unrounded values.", "The absorption of a small sphere of it in water has no strong, clear peak between 0.5 and 5 eV, but rises to 106 μm² per μm³ by 5 eV. The sphere's plasmon needs ε₁ near −3.5 and a small ε₂.", "From 2.97 eV to 3.12 eV, ε₁ is negative for one polarisation and positive for another. But to count as hyperbolic it has to be larger in size than ε₂ in both, and no such range is 0.05 eV wide. Within that stretch it comes nearest at 3.04 eV, where ε is 0.25 + 11i along a, −2.8 + 11i along b and −4.8 + 9.6i along c."]}, "run_times": {"this_property": ["r²SCAN single point with independent-particle optics (9 atoms, 384 k-points, 192-point k-mesh for the optics, 136 bands, k·p interpolation between the k-points): 3.6 min on 4 vCPUs (Intel Xeon)."]}}